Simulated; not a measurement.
{"formula": "Mg2Zn2Ga", "space_group": "Immm", "property": "orbital make-up of the electronic states", "method": {"name": "r²SCAN, with Löwdin's projections of the states", "program": "our DFT code", "known_error": "In our tests on 61 crystals, our DFT code and VASP agreed within 0.05 eV on a centre and 1 point on a share nine times in ten, but another choice of orbitals often changes a share by 10 to 60% of itself, and typically moves a centre by 0.1 eV, or by 0.3 for an early metal's d and 0.7 for a metal's p."}, "notes": ["Our DFT code projects the states on free atoms' orbitals, made orthogonal by Löwdin's method, and our own script averages over energy, so counts and shares are approximate.", "A shell's centre is the mean energy of the middle 80% of its filled states, over all its element's atoms, and its marks are the means around their 10% and 90% points. Its count includes its share of the bonds, so a formally empty shell has one too.", "In our tests against measurement (in arXiv:1505.05245 and arXiv:2007.11150), r²SCAN put the d states of Zn and Cd 1.6 to 3.2 eV too high.", "Energies are from the Fermi level, and states are counted down to −17 eV. A shell may have gaps between its marks, so its centre is a mean and needn't be a level. Weight in a distant band can pull a mark far out, and the centre too.", "Densities of states are of both spins, and are converged to about 5%, except beside narrow peaks and in dips. Those at the Fermi level are averaged over about 0.1 eV, so beside a steep edge they take in its tail."], "caution": "Some of these results are doubtful; see the notes after them.", "structure": {"cell": {"a": 4.176, "b": 5.11, "c": 8.387}, "sites": [["Mg", "4i", 0, 0, 0.3024], ["Zn", "4g", 0, 0.2645, 0], ["Ga", "2b", 0, 0.5, 0.5]], "relaxed_in": "r²SCAN", "starting_structure": "a calculated one from the Alexandria database"}, "values": {"filled_shells": {"Zn 3d": {"electrons_per_atom": 10.0, "centre_eV": -8.11, "lower_mark_eV": -8.6, "upper_mark_eV": -7.7}, "Ga 4s": {"electrons_per_atom": 1.6, "centre_eV": -7.1, "lower_mark_eV": -9.7, "upper_mark_eV": -2.9}, "Ga 4p": {"electrons_per_atom": 3.7, "centre_eV": -3.39, "lower_mark_eV": -7.3, "upper_mark_eV": -0.9}}, "states_at_the_fermi_level_per_eV_per_atom": 0.24, "mean_states_per_eV_per_atom_in_ranges_from_the_fermi_level": {"−1.5 to 0 eV": 0.26, "−0.3 to 0 eV": 0.21, "0 to 0.3 eV": 0.28, "0 to 1.5 eV": 0.32}, "shares_at_the_fermi_level_percent": {"Ga 4p": 24, "Ga 4s": 2, "Zn 3d": 1, "the rest": 73}, "states_at_the_fermi_level_per_eV_per_atom_of_its_element": {"Zn 3d": 0.007, "Ga 4s": 0.026, "Ga 4p": 0.28}}, "ground_state": {"method": "r²SCAN", "program": "our DFT code", "energy_above_hull_meV_per_atom": 63, "magnetic_order": "none"}, "notes_on_the_results": {"notes": ["Within 1.5 eV of the Fermi level the density of states, per eV and atom and averaged over about 0.1 eV, is highest (0.41) at the upper end of that range. Within 1.5 eV of the Fermi level it is lowest (0.21) at −0.20 eV.", "The rest of the states lies in shells that aren't named, such as most elements' outer s, or in no orbital, as between the atoms. At the Fermi level it is so large that the named shells are a poor description. Most metals' empty p shells aren't projected on, so their neighbours' counts and shares take in part of that weight."]}, "run_times": {"this_property": ["Our DFT code, r²SCAN single point with density of states (5 atoms, 10×10×10 k-mesh, 18×18×18 k-mesh for the density of states): 15 s on 16 vCPUs (AMD EPYC)."]}}